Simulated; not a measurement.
{"formula": "Ca6Sn2Ge", "space_group": "P-62m", "property": "band gap under pressure", "method": {"name": "r²SCAN, from cells of slightly less and more volume with the shape and atoms relaxed, at 0 K", "program": "dft", "known_error": "In our tests of r²SCAN on nine mostly stiff crystals without moments, the gap's dE/d ln V was on average 1.0 eV from the measured one and its dE/dP 7 meV per GPa, though a soft crystal's error per GPa can be many times that."}, "caution": "Some of these results are doubtful; see the notes after them.", "structure": {"cell": {"a": 8.243, "c": 4.709}, "sites": [["Ca", "3f", 0.2473, 0, 0], ["Ca", "3g", 0.5864, 0, 0.5], ["Sn", "2c", "1/3", "2/3", 0], ["Ge", "1b", 0, 0, 0.5]], "relaxed_in": "r²SCAN", "starting_structure": "a calculated one from the Alexandria database"}, "values": {"gap_slope_with_pressure_meV_per_GPa": -23.1, "gap_slope_with_log_volume_eV": 0.87, "least_direct_gap_slope_with_log_volume_eV": 1.4, "hydrostatic_bulk_modulus_GPa": 37.7}, "ground_state": {"method": "r²SCAN", "program": "dft", "energy_above_hull_meV_per_atom": 34, "band_gap_eV": 0.06, "band_gap_with_spin_orbit_eV": 0.0, "magnetic_order": "none"}, "notes_on_the_results": {"notes": ["With 1% less and more volume (steps of 0.01 in ln V), and the shape and atoms relaxed, the pressure changes by +0.38 and −0.37 GPa, which is a bulk modulus of 37.7 GPa. Each 1% of volume changes a by 0.33% and c by 0.35%.", "The r²SCAN gap changes by −9 meV when squeezed and by +8 meV when stretched, so dE/d ln V is 0.87 eV and dE/dP is −23.1 meV per GPa.", "The least direct gap changes by −14 meV when squeezed and by +14 meV when stretched, so its dE/d ln V is 1.40 eV and its dE/dP is −37.1 meV per GPa.", "A slope of under 1 eV in the volume is within the method's error, so even its sign is unsure.", "Spin–orbit coupling closes the gap in r²SCAN, so these values, which leave it out, may be far off.", "The remaining notes are on the crystal's structure and ground state.", "In r²SCAN, a gap as narrow as this crystal's is often half the real one, or less."]}, "run_times": {"this_property": ["r²SCAN relaxation in a fixed cell, 5 runs (9 atoms, 396 k-points): from 7 s to 13 s (both of those: 2 steps) on 16 vCPUs (AMD EPYC), summing to 48 s.", "r²SCAN single point with band energies, 2 runs (9 atoms, 225 k-points, bands at 89 k-points): 15 s each on 16 vCPUs (AMD EPYC).", "r²SCAN single point with band energies (9 atoms, 112 k-points, bands at 77 k-points): 29 s on 4 vCPUs (AMD EPYC).", "Together these used 23 vCPU-minutes."]}}